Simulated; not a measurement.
{"formula": "Ba4Am3O10", "space_group": "I4/mmm", "property": "magnetic ground state among collinear orders", "method": {"name": "r²SCAN", "program": "dft", "known_error": "On compounds of Ce, Yb and the actinides in our tests, it told rightly whether a magnet has a net moment or is an antiferromagnet in 29 of 41, and gave moments to 30 of 43 that have no magnetic order."}, "notes": ["The moments are spins alone, and a site's is that within a sphere whose radius is about 0.4 of its atom's shortest bond.", "A label such as Am1 counts that element's sites, in the structure's order.", "The values with spin–orbit coupling rest on a further run, with no atom moved and the spins started along c. All the others leave it out.", "The polarisation is averaged over about 0.1 eV.", "Nearly all the compounds of Am from which the hull is built are copies of like elements' compounds, so a missing competing phase is likelier than usual.", "A partly filled 5f shell has several states in r²SCAN, and a calculation can end in one that is up to 0.1 eV per atom above the lowest, with another gap and another ranking of the magnetic orders. In our tests against measurement, r²SCAN bound trivalent americium too weakly, by about 0.8 eV for each Am atom, and tetravalent by 0.4. So it can make americium divalent where it really isn't.", "The moments on americium are the spins alone, without the orbital moment, which opposes the spin and is usually as large or larger. The real moments on americium, and their order, may be quite different, or they may vanish.", "r²SCAN can give a metal moments that are too large, or that the real one lacks, and can choose the wrong order."], "caution": "Some of these results are doubtful; see the notes after them.", "structure": {"cell": {"a": 4.394, "c": 30.929}, "sites": [["Ba", "4e", 0, 0, 0.2956], ["Ba", "4e", 0, 0, 0.4295], ["Am", "2a", 0, 0, 0], ["Am", "4e", 0, 0, 0.1425], ["O", "4c", 0, 0.5, 0], ["O", "4e", 0, 0, 0.0725], ["O", "4e", 0, 0, 0.2133], ["O", "8g", 0, 0.5, 0.1416]], "relaxed_in": "r²SCAN", "starting_structure": "a guess, made by putting other elements into another crystal's structure, with its cell estimated from like compounds, by learned potentials and a fit to DFT's volumes"}, "values": {"magnetic_order": "ferromagnetic", "kind_of_order_is_decided_in_this_method": false, "net_moment_μB_per_formula_unit": 15.0, "magnetisation_T": 0.59, "site_moments_μB": {"Am1": 4.68, "Am2": 4.6, "O1": -0.07, "O2": -0.1, "O3": -0.08, "O4": -0.1}, "spin_polarisation_at_fermi_level_percent": 100, "whole_band_gap_of_the_insulating_spin_eV": 4.26, "with_spin_orbit": {"sizes_of_spin_moments_μB": {"Am": 4.42}, "net_spin_moment_μB_per_formula_unit": 14.52}, "without_it_on_the_same_k_points": {"sizes_of_spin_moments_μB": {"Am": 4.63}, "net_spin_moment_μB_per_formula_unit": 15.0}, "list_of_orders": [{"order": "spins opposed in none of the Am1–Am1 pairs at 4.39 Å, none of the Am2–Am2 pairs at 4.39 Å, none of the Am1–Am2 pairs at 4.41 Å and all of the Am2–Am2 pairs at 7.34 Å", "energy_meV_per_magnetic_atom": -0.1}, {"order": "parallel spins", "energy_meV_per_magnetic_atom": 0}, {"order": "spins opposed in none of the Am1–Am1 pairs at 4.39 Å, none of the Am2–Am2 pairs at 4.39 Å, all of the Am1–Am2 pairs at 4.41 Å and all of the Am2–Am2 pairs at 7.34 Å", "energy_meV_per_magnetic_atom": 15.0}, {"order": "spins opposed in all of the Am1–Am1 pairs at 4.39 Å, all of the Am2–Am2 pairs at 4.39 Å, all of the Am1–Am2 pairs at 4.41 Å and half of the Am2–Am2 pairs at 7.34 Å", "energy_meV_per_magnetic_atom": 171}]}, "ground_state": {"method": "r²SCAN", "program": "dft", "energy_above_hull_meV_per_atom": 21}, "notes_on_the_results": {"notes": ["By their coarse meshes of k-points, the list's energies can be several meV off.", "The magnetic order is undecided, since the lowest states are too close to rank with confidence. One of them has opposed spins and no net moment, and the values are for another. The pairs that O bridges at over 140° are Am–O–Am at 4.40 Å (179 to 180°).", "This is the lowest state found from ten collinear starts. The list's distances and energies, per Am, are from rougher runs with fewer k-points, on the structure relaxed from parallel spins. The differences below zero are too small for those runs to tell, and the lowest had no final run. The list leaves out further states, from +15.1 up.", "It is a half-metal, with its gap in the minority spin. r²SCAN puts the filled 5f levels of americium too high and the empty ones too low, which can close a gap, and then makes its magnetic order and spin polarisation unreliable. Such salts are usually insulators, so the real crystal may well have a gap."]}}